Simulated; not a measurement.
{"formula": "TlYS2", "space_group": "R-3m", "property": "relaxed structure and formation energy", "method": {"name": "r²SCAN+rVV10", "program": "our DFT code", "known_error": "On compounds with a large volume per atom in our tests, it missed measured formation enthalpies by 0.06 eV per atom and volumes by 1.7% on average. Its competing phases and elements may have used any of our builds. Put on one zero, their energies agreed within 0.13 meV per atom in nine of ten, but about one magnetic run in fifty ended in another state."}, "notes": ["A learned potential took the relaxation's first steps, and DFT finished it. No distortion of lower symmetry was looked for, except any that an order of spins or orbitals brings, so the crystal may be unstable against one.", "The values with spin–orbit coupling rest on a further run, with no atom moved. All the others leave it out. In our tests on six compounds, our DFT code and VASP differed by 0.01 eV per atom on average in the coupling's effect on the formation energy.", "The hull is built from a list of measured and predicted phases of these elements, in the same method. Most of those were relaxed by a learned potential and then loosely by DFT, which in a few left the potential's cell as it was.", "In our tests the cohesive energies of 22 transition metals missed by 0.4 eV per atom on average, and a compound carries its elements' errors in proportion.", "Without spin–orbit coupling, which lowers free atoms of Tl, Pb, Bi and Po, the cohesive energy is too high.", "The gap in r²SCAN+rVV10 is typically 20 to 30% too narrow, by our tests.", "With spin–orbit coupling a gap in r²SCAN+rVV10 is usually too narrow, so it needn't be nearer the real one than the gap without."], "values": {"formation_energy_eV_per_atom": -1.736, "energy_above_hull_meV_per_atom": 0, "cohesive_energy_eV_per_atom": 4.95, "band_gap_eV": 1.73, "gap_is_direct": false, "least_direct_gap_eV": 2.85, "density_g_per_cm3": 5.76, "volume_Å3_per_atom": 25.76, "magnetic_order": "none", "formation_energy_with_spin_orbit_eV_per_atom": -1.697, "band_gap_with_spin_orbit_eV": 1.59, "least_direct_gap_with_spin_orbit_eV": 2.76, "dimensions_of_bonding": 3, "is_polar": false, "nearest_neighbours_Å": {"Y–S": 2.75, "Tl–S": 3.21}, "neighbours": {"Tl": "6 S at 3.21 Å [TlS₆ octahedron, angles 77 to 103°]", "Y": "6 S at 2.75 Å [YS₆ octahedron, angles 87 to 93°]", "S": "3 Y at 2.75 Å and 3 Tl at 3.21 Å"}, "shortest_distances_of_other_pairs_Å": {"Tl–Tl": 3.99, "Y–Y": 3.99}, "lowest_mixture_of_other_formulas": [{"formula": "Tl3YS3", "space_group": "P2_1/m", "share_of_atoms": 0.583, "formation_energy_eV_per_atom": -1.178, "structure_is_from": "Alexandria"}, {"formula": "Y2S3", "space_group": "Pnma", "share_of_atoms": 0.417, "formation_energy_eV_per_atom": -2.427, "structure_is_from": "the Materials Project"}], "energy_above_that_mixture_meV_per_atom": -38}, "structure": {"cell": {"a": 3.994, "c": 22.37}, "sites": [["Tl", "3a", 0, 0, 0], ["Y", "3b", 0, 0, 0.5], ["S", "6c", 0, 0, 0.2334]], "relaxed_in": "r²SCAN+rVV10", "before_relaxation": {"source": "a calculated one from the Materials Project", "space_group": "R-3m", "cell": {"a": 4.02, "c": 22.465}, "sites": [["Tl", "3a", 0, 0, 0], ["Y", "3b", 0, 0, 0.5], ["S", "6c", 0, 0, 0.2329]]}}, "notes_on_the_results": {"notes": ["Through its 6 S, Tl shares edges with 6 Tl and 6 Y, and corners with 6 Y. Through its 6 S, Y shares edges with 6 Tl and 6 Y, and corners with 6 Tl.", "The formation energy is relative to hcp Tl, hcp Y (ferromagnetic in r²SCAN+rVV10, unlike the real metal; the moments lower that metal by about 40 meV per Y atom) and orthorhombic S₈.", "The Y₂S₃ in the mixture lies 10 meV per atom below a measured form, which is in space group P2_1/m (COD 4030479).", "An estimate puts this formula's other structure higher. It rests on a stored DFT result in our DFT code's r²SCAN, shifted by a fit to the scale of our DFT code's r²SCAN+rVV10. Only the shift depends on a structure that a learned potential relaxed. The nearest is in space group P6_3/mmc, and is estimated to lie about 5 meV per atom higher.", "The relaxed crystal is itself among the listed phases, one from the Materials Project, and the Materials Project or the COD lists a sample in its space group.", "No moments survive from a start with parallel spins.", "The band gap is indirect, from the zone-boundary point k = (0, 0, 1.5) to the zone-boundary point k = (0, 0.5, 1). The least direct gap lies at the zone-boundary point k = (0.5, 0, 0.5). Here k is in the reciprocal axes of the conventional cell."]}, "run_times": {"relaxation_and_ground_state": ["Our DFT code, r²SCAN+rVV10 single point, 2 runs (4 atoms): 5 s (64 k-points) and 6 s (100 k-points, spin-polarised) on 4 vCPUs.", "Our DFT code, r²SCAN+rVV10 relaxation, 2 runs (4 atoms): 8 s (100 k-points, 6 steps) and 8 s (400 k-points, 2 steps) on 4 vCPUs (AMD EPYC).", "Our DFT code, r²SCAN+rVV10 single point with band energies, 3 runs (4 atoms, 100 k-points): from 5 s (bands at 80 k-points) to 6 s (bands at 37 k-points) on 4 vCPUs (AMD EPYC), summing to 16 s.", "Our DFT code, r²SCAN+rVV10+SOC single point with band energies (4 atoms, 64 k-points, bands at 9 k-points): 7 s on 4 vCPUs (AMD EPYC).", "Our DFT code, r²SCAN+rVV10+SOC single point with band energies (4 atoms, 64 k-points, with a search for the band edges over many further k-points): 5 s on 16 vCPUs (AMD EPYC).", "Together these used 4.7 vCPU-minutes."]}}